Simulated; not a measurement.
{"formula": "CuAu2Br6", "space_group": "P2_1/c", "property": "relaxed structure and formation energy", "method": {"name": "r²SCAN+rVV10", "program": "dft", "known_error": "On layered crystals in our tests, it missed measured formation enthalpies by 0.08 eV per atom and volumes by 1.9% on average. Its competing phases and elements may have used any of our builds. Put on one zero, their energies agreed within 0.13 meV per atom in nine of ten, but about one magnetic run in fifty ended in another state."}, "notes": ["The values with spin–orbit coupling rest on a further run, with no atom moved and the spins started along c. All the others leave it out.", "The hull is built from a list of measured and predicted phases of these elements, in the same method. Most of those were relaxed by a learned potential and then loosely by DFT, which in a few left the potential's cell as it was.", "In our tests the cohesive energies of 22 transition metals missed by 0.4 eV per atom on average, and a compound carries its elements' errors in proportion.", "A label such as Br1 counts that element's sites, in the structure's order.", "The formation energy is relative to fcc Cu, fcc Au and solid Br₂.", "Our list of phases has no other structure of this formula, so none was compared.", "r²SCAN binds monovalent Cu in halides too weakly against divalent Cu and the metal, by 0.3 to 0.5 eV for each Cu atom in our tests against measurement. So it makes the real CuCl, CuBr and CuI unstable, and halides with less Cu too stable.", "Without a U, r²SCAN+rVV10 can turn an insulating oxide or halide with moments into a metal.", "r²SCAN+rVV10 can give a metal moments that are too large, or that the real one lacks, and can choose the wrong order."], "caution": "Some of these results are doubtful; see the notes after them.", "structure": {"cell": {"a": 6.436, "b": 6.811, "c": 12.044, "beta": 113.55}, "sites": [["Cu", "2a", 0, 0, 0], ["Au", "4e", 0.3284, 0.1375, 0.8308], ["Br", "4e", 0.1028, 0.1926, 0.4351], ["Br", "4e", 0.2164, 0.677, 0.4091], ["Br", "4e", 0.4235, 0.0365, 0.2619]], "relaxed_in": "r²SCAN+rVV10", "before_relaxation": {"source": "a calculated one from the Alexandria database", "space_group": "P2_1/c", "cell": {"a": 6.971, "b": 7.022, "c": 12.709, "beta": 103.32}, "sites": [["Cu", "2a", 0, 0, 0], ["Au", "4e", 0.3393, 0.1358, 0.833], ["Br", "4e", 0.106, 0.2012, 0.4351], ["Br", "4e", 0.2204, 0.6697, 0.4113], ["Br", "4e", 0.4276, 0.0373, 0.2684]]}}, "values": {"formation_energy_eV_per_atom": -0.219, "energy_above_hull_meV_per_atom": 23, "cohesive_energy_eV_per_atom": 2.51, "band_gap_eV": 0.0, "states_at_fermi_level_per_eV_per_atom": 0.06, "unenhanced_sommerfeld_coefficient_mJ_per_K2_per_mol_of_atoms": 0.15, "density_g_per_cm3": 6.43, "volume_Å3_per_atom": 26.89, "magnetic_order": "antiferromagnetic", "kind_of_order_is_decided_in_this_method": false, "net_moment_μB_per_formula_unit": 0.0, "formation_energy_with_spin_orbit_eV_per_atom": -0.211, "band_gap_with_spin_orbit_eV": 0.0, "states_at_fermi_level_with_spin_orbit_per_eV_per_atom": 0.07, "dimensions_of_bonding": 2, "is_polar": false, "nearest_neighbours_Å": {"Cu–Br": 2.41, "Au–Br": 2.53}, "neighbours": {"Cu": "6 Br (2 at 2.41, 2 at 2.42 and 2 at 3.25 Å) [CuBr₄ square]", "Au": "5 Br (4 at 2.53 to 2.57 and 1 at 3.34 Å) [AuBr₄ square, angles 84 to 95°; 1 more Br at 3.76 Å]", "Br1": "1 Cu at 2.42 Å and 1 Au at 2.55 Å (Cu–Br–Au 93°)", "Br2": "1 Cu at 2.41 Å and 2 Au at 2.56 and 3.34 Å", "Br3": "2 Au at 2.53 and 2.57 Å (145° apart) and 1 Cu at 3.25 Å"}, "shortest_distances_of_other_pairs_Å": {"Cu–Au": 3.6}, "lowest_mixture_of_other_formulas": [{"formula": "AuBr3", "space_group": "P2_1/c", "share_of_atoms": 0.593, "formation_energy_eV_per_atom": -0.172, "structure_is_from": "the Materials Project"}, {"formula": "CuBr2", "space_group": "C2/m", "share_of_atoms": 0.333, "formation_energy_eV_per_atom": -0.422, "structure_is_from": "the Materials Project"}, {"formula": "Au", "share_of_atoms": 0.074}], "energy_above_that_mixture_meV_per_atom": 23}, "notes_on_the_results": {"notes": ["DFT reaches this structure both by itself and after a learned potential has taken the relaxation's first steps. No distortion of lower symmetry was looked for, except any that an order of spins or orbitals brings, so the crystal may be unstable against one.", "The states at the Fermi level are averaged over about 0.1 eV. Its bands overlap so little that this average may be what gives it most of them, so they and the Sommerfeld coefficient are only rough.", "Through its 6 Br, Cu shares edges with 4 Au, and corners with 2 Au. Through its 5 Br, Au shares edges with 2 Cu and 1 Au, and corners with 1 Cu and 2 Au (Au–Br–Au 145°).", "The strongest bonds, judged by their lengths, form layers, and the shortest contact between those is Cu–Br at 3.25 Å.", "The magnetic order is undecided, since the lowest states are too close to rank with confidence.", "Any gap is under 0.05 eV, as the valence and conduction bands touch or nearly do. They are at most 0.01 eV apart.", "With spin–orbit coupling any gap is at most 0.02 eV."]}, "run_times": {"relaxation_and_ground_state": ["The learned potential PET-MAD, first guess at the structure, which DFT may not use (18 atoms): 10 s on 4 vCPUs (Intel Xeon).", "r²SCAN+rVV10 single point, 24 runs: from 6 s (18 atoms, 36 k-points, spin-polarised, light settings) to 66 s (36 atoms, 24 k-points, spin-polarised, light settings) on 16 vCPUs, summing to 9.3 min.", "r²SCAN+rVV10 relaxation, 7 runs (18 atoms, spin-polarised): from 17 s (24 k-points, 2 steps) to 2.7 min (192 k-points, 4 steps) on 16 vCPUs (Intel Xeon), summing to 7.5 min.", "r²SCAN+rVV10 single point with band energies, 4 runs (18 atoms, 192 k-points, spin-polarised): from 72 s (bands at 30 k-points) to 4.2 min (bands at 130 k-points) on 16 vCPUs (Intel Xeon), summing to 9.0 min.", "r²SCAN+rVV10 single point with density of states (18 atoms, 54 k-points, 432-point k-mesh for the density of states, spin-polarised): 3.3 min on 16 vCPUs (Intel Xeon).", "r²SCAN+rVV10+SOC single point with density of states (18 atoms, 54 k-points, 432-point k-mesh for the density of states): 22 min on 16 vCPUs (Intel Xeon).", "r²SCAN+rVV10+SOC single point with band energies (18 atoms, 54 k-points, bands at 12 k-points): 66 s on 16 vCPUs (Intel Xeon).", "Together these used 14 vCPU-hours."]}}